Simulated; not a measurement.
{"formula": "Ho4TiO4Se4", "space_group": "C2/m", "property": "refractive index and optical absorption", "method": {"name": "r²SCAN by independent particles, moved to HSE06's gap, without excitons, local fields, phonons or spin–orbit coupling", "program": "our DFT code", "known_error": "We have no test with 4f electrons held in the core, and in our tests on 54 other crystals with direct gaps over 1.2 eV, it missed the refractive index measured below the gap by 3% on average."}, "notes": ["The 4f electrons of Ho are held in the core, so every transition from or to them is missing, and the real crystal can absorb light below these onsets.", "The onsets share the error of HSE06's gap. In our tests on six semiconductors with 4f electrons in the core, HSE06's gap was narrower than the measured one, mostly an edge of absorption, by 0.35 eV on average and by up to 0.6.", "Coordinates of k are in the reciprocal axes of the conventional cell.", "The remaining notes are on the crystal's structure and ground state.", "Ho is calculated as trivalent, with its 4f electrons held in the core, so their moment and levels are left out. Its PAW file is pslibrary's, regenerated with an added f projector that was set by agreement with VASP."], "caution": "Some of these results are doubtful; see the notes after them.", "values": {"refractive_index_at_long_wavelengths": 2.71, "electronic_permittivity": 7.37, "refractive_index_at_589_nm": 2.38, "refractive_index_at_589_nm_by_polarisation": {"along b": 1.93, "at 8° from c": 2.55, "nearly perpendicular to the bc plane": 2.62}, "birefringence_at_long_wavelengths": 0.665, "birefringence_at_589_nm": 0.694, "abbe_number": null, "onset_of_direct_absorption_at_1_per_μm_eV": 1.22, "onset_above_band_gap_eV": 0.12, "onset_of_direct_absorption_at_10_per_μm_eV": 1.47, "direct_absorption_at_589_nm_per_μm": 5.7, "efficiency_of_an_ideal_solar_cell_0.5_μm_thick_by_direct_absorption_percent": 28.4}, "structure": {"cell": {"a": 15.586, "b": 3.693, "c": 9.56, "beta": 117.79}, "sites": [["Ho", "4i", 0.2224, 0, 0.3286], ["Ho", "4i", 0.4739, 0, 0.6676], ["Ti", "2a", 0, 0, 0], ["O", "4i", 0.0526, 0, 0.2242], ["O", "4i", 0.317, 0, 0.5893], ["Se", "4i", 0.1164, 0, 0.6336], ["Se", "4i", 0.3767, 0, 0.9842]], "relaxed_in": "r²SCAN", "starting_structure": "a calculated one from the Open Quantum Materials Database"}, "ground_state": {"method": "r²SCAN", "program": "our DFT code", "energy_above_hull_meV_per_atom": 0, "magnetic_order_without_4f_moments": "none"}, "notes_on_the_results": {"notes": ["Every transition is moved up by 0.55 eV, which makes the least direct gap 1.22 eV, as in HSE06. The band gap in HSE06 is 1.10 eV, and without phonons nothing is absorbed between the two.", "The transition across r²SCAN's least direct gap, at a point near k = (1.18, 0, −0.26), is weak: its Kane energy 2|p|²/m is 0.13 eV, as a mean over polarisations. The first transition at that point whose mean Kane energy is 1 eV or more lies 0.32 eV higher.", "Some polarisation reaches 1 per μm at 1.22 eV, and at 2.25 eV all of them do, a spread of 1.02 eV. The first polarisation lies along b and the last along c, 90° apart.", "Up to 8 eV, the mean ε₂, smoothed by 0.1 eV, has peaks of 4.5 at 1.6 eV, 2.3 at 2.7 eV, 5.8 at 3.9 eV and 9.1 at 6.5 eV.", "Light of 589 nm lies above the direct gap, so the index there is the real part of a complex one, which we haven't tested and which can change fast with the wavelength. The mean index rises by 0.3732 from 656 to 486 nm, for an Abbe number of 3.7, which doesn't count, since the crystal absorbs at or near those wavelengths.", "Sunlight (AM1.5G) offers 44.2 mA/cm² above the band gap of 1.10 eV, of which a film 500 nm thick on a mirror, with no reflection at its front, absorbs 38.3 by direct transitions. With only the radiative loss of a perfect absorber with that gap, a film's efficiency would be 28.4%.", "The remaining notes are on the crystal's structure and ground state.", "At its size, the gap in r²SCAN is typically 20 to 40% too narrow, by our tests, and can be under half the real one."]}, "run_times": {"this_property": ["Our DFT code, HSE06 single point with band energies (13 atoms, 81 k-points, bands at 9 k-points): 3.5 min on 16 vCPUs (AMD EPYC).", "Our DFT code, r²SCAN single point with independent-particle optics (13 atoms, 144 k-points, 145 bands, k·p interpolation between the k-points): 2.3 min on 4 vCPUs (Intel Xeon).", "Our DFT code, r²SCAN single point with independent-particle optics (13 atoms, 144 k-points, 1 k-point for the optics, 44 empty bands): 76 s on 4 vCPUs (Intel Xeon).", "Together these used 70 vCPU-minutes."]}}